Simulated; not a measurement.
{"formula": "Th5GeSb4", "space_group": "I4/m", "property": "plasma frequency and Fermi velocity", "method": {"name": "r²SCAN+rVV10", "program": "The DFT code and BoltzTraP2 26.3.1", "known_error": "In our tests on 28 metals, its plasma frequencies missed the measured ones by 13% in the median and were mostly too high, most of all in the magnets Fe and FeSn, at 1.7 and 2.6 times the measured."}, "notes": ["BoltzTraP2 interpolated the bands from 1998 irreducible k-points. The sums over the Fermi surface are at 300 K, without spin–orbit coupling. The plasma frequency is Drude's, unscreened. All electrons are taken to have one mean free path λ, which isn't calculated. Correlations that make electrons heavier are left out."], "structure": {"cell": {"a": 9.957, "c": 6.302}, "sites": [["Th", "2a", 0, 0, 0], ["Th", "8h", 0.2152, 0.4024, 0], ["Ge", "2b", 0, 0, 0.5], ["Sb", "8h", 0.0941, 0.6965, 0]], "relaxed_in": "r²SCAN+rVV10", "starting_structure": "a calculated one from the Alexandria database"}, "values": {"plasma_frequency_eV": 3.96, "rms_fermi_velocity_1e5_m_per_s": 5.42, "resistivity_times_mean_free_path_1e-16_ohm_m2": 17.7, "lowest_plasma_frequency_eV": 3.8, "highest_plasma_frequency_eV": 4.27, "resistivity_times_mean_free_path_along_best_axis_1e-16_ohm_m2": 16.1, "resistivity_times_mean_free_path_along_worst_axis_1e-16_ohm_m2": 18.6}, "ground_state": {"method": "r²SCAN+rVV10", "program": "dft", "energy_above_hull_meV_per_atom": 9, "magnetic_order": "none"}, "notes_on_the_results": {"notes": ["The plasma frequency is 3.80 eV in the ab plane and 4.27 along c, with a root mean square of 3.96. On their own k-mesh, these sums have 0.64 states per eV and atom at the Fermi level.", "The resistivity times λ is 18.6 × 10⁻¹⁶ Ω m² in the ab plane and 16.1 along c, with a harmonic mean of 17.7."]}, "run_times": {"this_property": ["r²SCAN+rVV10 single point with band energies, 10 runs (10 atoms, 160 k-points): from 11 s (bands at 42 k-points) to 1.8 min (bands at 999 k-points) on 16 vCPUs (Intel Xeon), summing to 6.8 min.", "BoltzTraP2, band interpolation and Boltzmann transport, 5 runs (10 atoms, 7 bands): from 4 s (42 irreducible k-points) to 28 s (1,998 irreducible k-points) on 4 vCPUs (AMD EPYC), summing to 49 s.", "Together these used 1.9 vCPU-hours."]}}